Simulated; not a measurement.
{"material": "amorphous Al₂O₃", "defect": "Be in place of Al", "method": "These results are calculated by density functional theory, in the hybrid HSE06 unless a key names another functional. The film is modelled by 6 periodic cells, with no surface, which were chosen from 8 for a low energy and a wide gap. First the learned potential PET-MAD-S 1.6 quenched them from the melt at about 60 K/ps, with springs to keep hot anions from pairing. r²SCAN then aged each by keeping whichever of over 100 local disturbances lowered it, and r²SCAN+rVV10 relaxed it to zero stress. Plain r²SCAN then relaxed its atoms once more. Each site is a random Al atom of a cell. The film only relaxes about the defect, and isn't melted or annealed with it, so an impurity that was there during growth may be bonded otherwise. Our plane-wave PAW DFT code relaxed each charge at fixed volume and spin, first in r²SCAN (500 eV) from distorted starts and from the neighbouring charges' structures, and then in HSE06 (450 eV) from the best of those, at the k-point (¼, ¼, ¼), with Γ too for the band edges. Spin–orbit coupling and zero-point motion are left out. Charged cells have Kumagai and Oba's correction, and vertical levels that of Gake et al., both in our own code, with the film's dielectric constants from perturbation theory in r²SCAN, at Γ in one to three of its cells.", "known_error": "In our tests, mostly on vacancies, H and main-group guests in oxides and nitrides, a site's thermodynamic level in HSE06 moved by 0.05 eV in VASP at the same structures (root mean square), by 0.2 in a cell four times as large, and by 0.2 with 60% more starts, which moved a mean of six sites by 0.1. Most hardly moved, and a few by 1 eV or more. Those starts moved HSE06's vertical levels by 0.4 eV, and formation energies in both HSE06 and r²SCAN by 0.2, apart from two sites in Si₃N₄. Where we compared them, HSE06's gaps of such cells lay from about 1.5 eV under measured ones (SiO₂ and AlN) to about 1 over (Nb₂O₅), so whether a level near an edge is in a real film's gap isn't settled.", "check_against_measurements": "In HSE06, eleven vertical levels in amorphous oxides were 0.9 eV from measured absorption, photoemission and detrapping energies (root mean square), which misses our bar of 0.6, though an absorption also has the attraction that these leave out. The error in a change was 1.2 eV, against 2.1 for predicting none. HSE06's thermodynamic levels in two silicate glasses failed against redox potentials in melts: under 80% of pairs were in order, and changes were worse than predicting none. A melt compensates each charge and these cells don't, and the errors follow the defect's charge, by about 1 eV for each unit.", "definitions": "A level is the Fermi level at which two relaxed charges are equal in energy, whatever barrier lies between them. A vertical level keeps the atoms of its first charge, and has no attraction between electron and hole. Each method's edges are its own highest filled and lowest empty levels of the same cell with nothing added. They can be tail states, and they and the film's own traps can lie on the miscoordinated atoms that a fast quench leaves. U is the level at which a charge gains an electron less that at which it loses one. It is given only at sites where every carrier is on or beside the defect, and the spin on the Be changes in both steps with no bond between anions made or broken, so its mean needn't be the difference of the mean levels. A carrier counts as spread if under about half of it lies in a sphere of 15 atoms' volume. So small a cell can't hold a shallow, hydrogen-like state. A state with no unpaired electron is spin-restricted. Each method has its own state of each charge, which is the lowest that it found, except that one with a spread carrier has to be 0.7 eV lower to count, and one with a carrier trapped elsewhere 0.5 eV. Charges that weren't tried can be lower, as the film itself can trap further carriers. A bond is any contact within 0.45 Å of the covalent radii's sum that no third atom bridges at over 80°. Formation energies have the Fermi level at the method's own valence edge, and exchange atoms with hcp Be and fcc Al. They leave out what the glass itself gained, where undoing the defect shows a gain. If the Be held all the change, its formal valence would be the charge plus 3. An atom's spin or share is that in its Voronoi cell.", "charges_tried": ["0", "−1"], "site": "1 of 6", "place_angstrom": [9.69, 1.61, 2.25], "bonds_of_the_Al_that_was_there_in_r2scan": "O at 1.76, O at 1.77, O at 1.80, O at 1.81, O at 2.14 Å", "the_host_cells_atoms_by_number_of_bonds_in_r2scan": {"Al": {"4": 16, "5": 25, "6": 3}, "O": {"3": 57, "4": 9}}, "structure_before_relaxing_made_from_the_r2scan_host": {"lattice_angstrom": [[10.449, 0.259, -0.019], [0.262, 10.756, 0.165], [-0.018, 0.166, 10.526]], "positions_angstrom": {"Al1": [6.58, 10.98, 6.12], "Al2": [1.52, 3.31, 2.31], "Al3": [10.37, 10.93, 10.51], "Al4": [8.77, 9.14, 6.63], "Al5": [0.96, 8.06, 4.69], "Al6": [7.98, 6.15, 5.68], "Al7": [7.41, 5.79, 0.95], "Al8": [1.61, 1.05, 4.25], "Al9": [8.69, 9.91, 3.99], "Al10": [6.87, 8.11, 9.58], "Al11": [3.22, 6.97, 6.41], "Al12": [0.59, 3.12, 9.96], "Al13": [7.49, 10.69, 8.89], "Al14": [1.97, 8.17, 0.34], "Al15": [7.81, 3.78, 6.49], "Al16": [3.84, 7.44, 8.91], "Al17": [6.01, 8.2, 6.85], "Al18": [8.77, 5.45, 8.91], "Al19": [4.64, 2.1, 4.0], "Al20": [2.36, 0.94, 8.54], "Al21": [9.95, 7.95, 9.27], "Al22": [9.3, 7.01, 3.03], "Al23": [0.28, 5.63, 0.72], "Al24": [6.92, 1.86, 1.5], "Al25": [3.53, 3.02, 10.41], "Al26": [8.29, 2.46, 8.82], "Al27": [2.07, 0.73, 1.0], "Al28": [0.48, 2.52, 6.94], "Al29": [1.43, 8.69, 7.69], "Al30": [2.34, 6.33, 3.1], "Al31": [4.79, 7.46, 1.51], "Al32": [3.37, 9.71, 3.6], "Al33": [5.03, 2.28, 7.23], "Al34": [3.55, 10.23, 6.75], "Al35": [7.92, 4.07, 3.42], "Al36": [2.69, 4.0, 5.0], "Al37": [4.94, 5.2, 5.42], "Al38": [5.03, 4.35, 2.28], "Al39": [3.0, 4.25, 7.91], "Al40": [9.11, 1.53, 5.36], "Al41": [6.05, 3.78, 9.64], "Al42": [5.94, 10.16, 3.1], "Al43": [8.3, 9.64, 1.15], "O44": [1.94, 4.58, 3.37], "O45": [7.37, 9.26, 7.85], "O46": [2.87, 2.28, 4.47], "O47": [5.61, 1.81, 5.51], "O48": [8.24, 3.07, 4.85], "O49": [7.26, 5.09, 9.97], "O50": [0.45, 1.38, 5.6], "O51": [5.01, 6.96, 5.99], "O52": [10.07, 8.86, 7.75], "O53": [2.48, 8.13, 3.67], "O54": [6.75, 4.95, 2.36], "O55": [8.8, 0.74, 9.12], "O56": [8.7, 5.3, 7.07], "O57": [3.09, 5.77, 5.11], "O58": [8.58, 5.74, 4.06], "O59": [0.42, 1.44, 0.49], "O60": [3.13, 1.2, 10.1], "O61": [4.38, 0.35, 3.52], "O62": [6.9, 3.4, 7.97], "O63": [2.2, 10.81, 2.81], "O64": [1.96, 10.34, 7.85], "O65": [0.55, 2.14, 3.14], "O66": [9.4, 3.76, 9.33], "O67": [7.03, 10.84, 1.94], "O68": [7.63, 7.79, 6.01], "O69": [8.44, 10.92, 6.26], "O70": [6.68, 4.94, 5.61], "O71": [0.93, 1.95, 8.52], "O72": [2.21, 3.86, 9.5], "O73": [0.57, 3.97, 1.0], "O74": [9.1, 6.2, 1.45], "O75": [1.55, 7.63, 6.25], "O76": [3.39, 8.48, 7.52], "O77": [3.28, 6.01, 8.01], "O78": [5.64, 2.51, 2.51], "O79": [9.16, 0.23, 1.28], "O80": [1.66, 3.81, 6.61], "O81": [7.11, 9.7, 10.31], "O82": [8.29, 7.22, 9.16], "O83": [4.59, 4.06, 4.02], "O84": [6.38, 7.2, 0.72], "O85": [4.09, 6.06, 2.31], "O86": [1.51, 6.75, 1.33], "O87": [4.86, 3.98, 0.5], "O88": [5.26, 9.76, 6.36], "O89": [4.51, 3.19, 8.81], "O90": [9.11, 2.58, 7.05], "O91": [0.46, 6.75, 3.66], "O92": [5.56, 7.6, 8.55], "O93": [9.7, 9.16, 10.57], "O94": [8.35, 2.8, 2.16], "O95": [4.81, 8.87, 2.59], "O96": [3.57, 1.15, 7.28], "O97": [8.56, 8.64, 2.68], "O98": [4.19, 3.9, 6.51], "O99": [6.98, 2.36, 10.28], "O100": [3.71, 7.99, 10.61], "O101": [1.62, 10.07, 10.91], "O102": [6.21, 0.95, 7.76], "O103": [2.65, 10.26, 5.2], "O104": [9.19, 0.72, 3.74], "O105": [2.79, 2.45, 1.48], "O106": [7.01, 10.05, 4.48], "O107": [9.82, 9.03, 5.05], "O108": [10.35, 6.18, 9.54], "O109": [1.44, 7.9, 9.27], "Be110": [9.69, 1.61, 2.25]}}, "gap_in_hse06_ev": 5.67, "gap_in_r2scan_ev": 4.57, "levels": [{"charges": "0/−1", "above_valence_edge_in_hse06_ev": 0.89, "below_conduction_edge_in_hse06_ev": 4.78, "above_valence_edge_in_r2scan_ev": 0.32, "notes_on_hse06": ["Here the spin changes on the atoms beside the Be, and hardly on the Be itself."]}], "vertical_levels": [{"from_charge": "0", "to_charge": "−1", "above_valence_edge_in_hse06_ev": 2.44, "below_conduction_edge_in_hse06_ev": 3.23}], "states_in_hse06": [{"charge": "0", "unpaired_electrons": 1, "carriers": "on or beside the defect", "lowest_of_the_charges_tried_at_fermi_levels": "below 0.89 eV", "formation_energy_in_r2scan_ev": 3.81, "bonds_of_the_added_Be": "O at 1.56, O at 1.61, O at 1.62, O at 1.78 Å", "atoms_with_most_spin": [{"atom": "O65", "spin": 0.78, "from_the_added_atom_angstrom": 1.8, "bonds": "Be at 1.78, Al at 1.83, Al at 1.98 Å"}], "other_minima": [{"uncorrected_energy_over_this_in_hse06_ev": -0.16, "unpaired_electrons": 1, "carriers": "some trapped elsewhere in the film"}, {"uncorrected_energy_over_this_in_hse06_ev": 0.19, "unpaired_electrons": 1}], "unpaired_electrons_tried_in_either_method": [1], "starts": {"HSE06": 3, "r²SCAN": 8}, "largest_force_ev_per_angstrom": 0.037, "relaxed_positions_of_atoms_that_moved_over_0.15_angstrom": {"O50": [0.42, 1.5, 5.46], "O59": [0.59, 1.41, 0.26], "O65": [0.52, 1.92, 2.93], "O71": [1.0, 2.05, 8.38], "Be110": [9.39, 1.49, 2.46]}}, {"charge": "−1", "unpaired_electrons": 0, "lowest_of_the_charges_tried_at_fermi_levels": "above 0.89 eV", "formation_energy_in_r2scan_ev": 4.14, "correction_included_in_hse06_ev": 0.32, "bonds_of_the_added_Be": "O at 1.59, O at 1.63, O at 1.66, O at 1.71 Å", "unpaired_electrons_tried_in_either_method": [0], "starts": {"HSE06": 1, "r²SCAN": 7}, "largest_force_ev_per_angstrom": 0.03, "relaxed_positions_of_atoms_that_moved_over_0.15_angstrom": {"O59": [0.6, 1.4, 0.19], "O65": [0.47, 1.99, 2.98], "O71": [1.04, 2.08, 8.36], "O79": [9.2, 0.38, 1.34], "Be110": [9.51, 1.59, 2.51]}}]}